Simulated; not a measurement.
{"formula": "Au2SiTe3", "space_group": "Cc", "property": "refractive index and optical absorption", "method": {"name": "r²SCAN+rVV10 by independent particles, moved to HSE06's gap, without excitons, local fields, phonons or spin–orbit coupling", "program": "dft", "known_error": "In our tests on 54 crystals with direct gaps over 1.2 eV, it missed the refractive index measured below the gap by 3% on average, while Abbe numbers were about a quarter too high, and absorption near the edge was often only half the measured."}, "notes": ["If p, d or f levels of Au and Te form a band edge, spin–orbit coupling mixes them, which can brighten a weak or forbidden transition, though not one that parity forbids.", "The onsets share the error of HSE06's gap. In our tests on 150 semiconductors to which it gave 1 to 4 eV, HSE06 missed the measured gap by 0.3 eV on average, and was up to about 1 eV too narrow in ionic ones.", "Coordinates of k are in the reciprocal axes of the conventional cell.", "The remaining notes are on the crystal's structure and ground state.", "Without spin–orbit coupling, a narrow gap in r²SCAN+rVV10 of a compound of Sb, Te, Hg or Tl can be too wide as well as too narrow."], "caution": "Some of these results are doubtful; see the notes after them.", "structure": {"cell": {"a": 7.073, "b": 13.475, "c": 7.013, "beta": 91.75}, "sites": [["Au", "4a", 0, 0.1514, 0], ["Au", "4a", 0.1806, 0.2685, 0.7203], ["Si", "4a", 0.1431, 0.4278, 0.1469], ["Te", "4a", 0.4959, 0.438, 0.1656], ["Te", "4a", 0.4744, 0.0716, 0.317], ["Te", "4a", 0.5451, 0.2326, 0.8042]], "relaxed_in": "r²SCAN+rVV10", "starting_structure": "a guess, made by putting other elements into another crystal's structure, and relaxing or resizing it with learned potentials"}, "values": {"refractive_index_at_long_wavelengths": 3.63, "electronic_permittivity": 13.2, "refractive_index_at_589_nm": 4.76, "refractive_index_at_589_nm_by_polarisation": {"at 3° from a": 4.4, "along b": 4.75, "nearly perpendicular to the ab plane": 5.15}, "birefringence_at_long_wavelengths": 0.405, "birefringence_at_589_nm": 0.749, "abbe_number": null, "onset_of_direct_absorption_at_1_per_μm_eV": 1.44, "onset_above_band_gap_eV": 0.01, "onset_of_direct_absorption_at_10_per_μm_eV": 1.78, "direct_absorption_at_589_nm_per_μm": 23, "efficiency_of_an_ideal_solar_cell_0.5_μm_thick_by_direct_absorption_percent": 32.1}, "ground_state": {"method": "r²SCAN+rVV10", "program": "dft", "energy_above_hull_meV_per_atom": 72, "magnetic_order": "none"}, "notes_on_the_results": {"notes": ["Every transition is moved up by 0.37 eV, which makes the least direct gap 1.44 eV, as in HSE06. That is also its band gap, to within 0.02 eV.", "The transition across r²SCAN+rVV10's least direct gap, at the zone-boundary point k = (0.5, 0.5, −0.5), is weak: its Kane energy 2|p|²/m is 0.47 eV, as a mean over polarisations. The first transition at that point whose mean Kane energy is 1 eV or more lies 0.68 eV higher.", "The polarisations' onsets lie close together: their spread, from where one reaches 1 per μm to where all do, is 0.08 eV.", "Up to 8 eV, the mean ε₂, smoothed by 0.1 eV, has a peak of 17 at 3.1 eV.", "Light of 589 nm lies above the direct gap, so the index there is the real part of a complex one, which we haven't tested and which can change fast with the wavelength. The mean index doesn't rise from 656 nm to 486, where it is 4.65 and 4.09, so it has no Abbe number.", "Sunlight (AM1.5G) offers 31.7 mA/cm² above the band gap of 1.43 eV, of which a film 500 nm thick on a mirror, with no reflection at its front, absorbs 30.8. With only the radiative loss of a perfect absorber with that gap, a film's efficiency would be 32.1%.", "Spin–orbit coupling, which is left out, narrows the least direct gap by 0.08 eV, and may move the onsets by as much.", "The remaining notes are on the crystal's structure and ground state.", "The crystal's relaxation moved far from the starting structure."]}, "run_times": {"this_property": ["HSE06 single point with band energies (12 atoms, 48 k-points, bands at 7 k-points): 50 s on 16 vCPUs (AMD EPYC).", "r²SCAN+rVV10 single point with independent-particle optics (12 atoms, 60 k-points, 30-point k-mesh for the optics, 150 bands, k·p interpolation between the k-points): 1.8 min on 4 vCPUs (AMD EPYC).", "r²SCAN+rVV10 single point with independent-particle optics (12 atoms, 60 k-points, 1 k-point for the optics, 19 empty bands): 76 s on 4 vCPUs (AMD EPYC).", "Together these used 26 vCPU-minutes."]}}